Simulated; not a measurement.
{"formula": "Sr2CdUO6", "space_group": "P2_1/c", "property": "band gap", "method": {"name": "HSE06, without phonons or spin–orbit coupling, but for the values that name the coupling", "program": "dft", "known_error": "In our three tests on gaps that end in an empty f level, HSE06 without spin–orbit coupling lay 0 to 1.1 eV above the measured optical gap."}, "notes": ["The change that spin–orbit coupling makes to the gap is from HSE06 made self-consistent with it.", "Coordinates of k are in the reciprocal axes of the conventional cell."], "values": {"band_gap_eV": 3.77, "gap_type": "indirect, but nearly direct", "valence_top_at": "zone-boundary point k = (0, 0.5, 0.5)", "conduction_bottom_at": "zone-boundary point k = (0.5, 0, 0)", "least_direct_gap_eV": 3.78, "least_direct_gap_at": "zone-boundary point k = (0.5, 0, 0)", "band_gap_with_spin_orbit_eV": 3.47, "gap_type_with_spin_orbit": "indirect", "least_direct_gap_with_spin_orbit_eV": 3.5}, "structure": {"cell": {"a": 5.902, "b": 6.06, "c": 10.219, "beta": 124.8}, "sites": [["Sr", "4e", 0.2344, 0.0493, 0.7476], ["Cd", "2a", 0, 0, 0], ["U", "2d", 0.5, 0, 0.5], ["O", "4e", 0.1677, 0.19, 0.4526], ["O", "4e", 0.2547, 0.7191, 0.4424], ["O", "4e", 0.3637, 0.0391, 0.2633]], "relaxed_in": "r²SCAN", "starting_structure": "a calculated one from the Materials Project"}, "ground_state": {"method": "r²SCAN", "program": "dft", "energy_above_hull_meV_per_atom": 2, "band_gap_eV": 2.15, "band_gap_with_spin_orbit_eV": 1.87, "magnetic_order": "none"}, "run_times": {"this_property": ["HSE06 single point with band energies, 2 runs (20 atoms): 71 s (18 k-points, bands at 3 k-points) and 3.8 min (36 k-points, bands at 7 k-points) on 16 vCPUs (AMD EPYC).", "HSE06+SOC single point with band energies (20 atoms, 18 k-points, bands at 3 k-points): 6.4 min on 32 vCPUs (AMD EPYC).", "Together these used 4.8 vCPU-hours."]}}